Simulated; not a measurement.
{"formula": "Hg2VF8", "space_group": "C2/m", "property": "band gap", "method": {"name": "HSE06, without phonons or spin–orbit coupling, but for the values that name the coupling", "program": "dft", "known_error": "In our tests on 44 magnetic insulators of 3d metals, HSE06 missed the measured gap, mostly an edge of absorption, by 0.7 eV on average, and was usually too wide."}, "notes": ["Whether the gap is direct is judged in the zone of the magnetic cell, which is twice as large as the crystal's primitive cell and folds its bands.", "Excitations within a partly filled d shell can absorb light far below this gap.", "That is with the moments along c, and is only an estimate, since a magnet's band edges may be other states in the two methods.", "The remaining notes are on the crystal's structure and ground state.", "r²SCAN+U can choose the wrong magnetic order, or give one to a crystal that really has none.", "A U can give moments to a compound with one d electron that really has none, as it does the metal SrVO₃, and VO₂, whose ions really pair."], "caution": "The crystal's structure or ground state is in some doubt; see the notes after the results.", "values": {"band_gap_eV": 3.38, "gap_type": "indirect", "least_direct_gap_eV": 3.5, "band_gap_with_spin_orbit_eV": 3.37, "sizes_of_the_largest_moments_within_atomic_spheres_μB": {"V": 0.76}}, "structure": {"cell": {"a": 9.491, "b": 7.348, "c": 4.571, "beta": 110.13}, "sites": [["Hg", "4i", 0.3402, 0, 0.635], ["V", "2a", 0, 0, 0], ["F", "4i", 0.1156, 0, 0.7662], ["F", "4i", 0.4059, 0, 0.1862], ["F", "8j", 0.1292, 0.1748, 0.2587]], "relaxed_in": "r²SCAN+U (U = 1 eV on V)", "starting_structure": "a calculated one from the Alexandria database"}, "ground_state": {"method": "r²SCAN+U", "program": "dft", "energy_above_hull_meV_per_atom": 0, "band_gap_eV": 1.64, "band_gap_with_spin_orbit_eV": 1.63, "magnetic_order": "antiferromagnetic"}, "notes_on_the_results": {"notes": ["The gap with spin–orbit coupling is HSE06's, less the 0.01 eV that the coupling takes from the gap in r²SCAN+U on this structure.", "The remaining notes are on the crystal's structure and ground state.", "The crystal's relaxation moved far from the starting structure."]}, "run_times": {"this_property": ["HSE06 single point with band energies (22 atoms, 30 k-points, bands at 8 k-points, spin-polarised): 3.0 min on 16 vCPUs (Intel Xeon)."]}}